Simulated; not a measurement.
{"formula": "BaGa(BO3)F2", "space_group": "P6_3/m", "property": "Raman spectrum", "method": {"name": "harmonic modes at Γ, from force constants, Born charges and Raman tensors by perturbation theory in r²SCAN, with Placzek's formula for a powder's areas at 532 nm and 300 K, off resonance", "program": "The DFT code, with our own scripts for the modes, their symmetries and their areas", "known_error": "In our tests on 40 insulators, half of 110 measured Raman lines were met within 1.4%, and nine in ten within 7%; the line of largest area was the one that is measured strongest in 8 of 10 crystals (whose spectra we took from memory), and no efficiency was set against a measured one."}, "notes": ["Strongest means of largest area. Widths aren't calculated, and a narrow line may stand taller.", "Only a few kinds of bond are examined in naming a mode's motion, so it may also stretch others.", "The remaining notes are on the crystal's structure and ground state.", "The gap in r²SCAN is typically 20 to 30% too narrow, by our tests."], "values": {"lines_allowed_by_symmetry": 10, "strongest_line_cm-1": 480, "strongest_line_percent_of_area": 61, "strongest_line_efficiency_1e-9_per_cm_per_sr": 72, "total_efficiency_1e-9_per_cm_per_sr": 120, "lines": [{"frequency_cm-1": 101, "symmetry": "E2g", "area_percent_of_strongest": 1, "kinetic_energy_and_motion": "Ga 52%, O 34%"}, {"frequency_cm-1": 165, "symmetry": "E1g", "area_percent_of_strongest": 28, "kinetic_energy_and_motion": "F 59%, O 41%"}, {"frequency_cm-1": 247, "symmetry": "E2g", "area_percent_of_strongest": 15, "kinetic_energy_and_motion": "F 92%"}, {"frequency_cm-1": 321, "symmetry": "E1g", "area_percent_of_strongest": 12, "kinetic_energy_and_motion": "O 59%, F 41%; turns BO₃ groups"}, {"frequency_cm-1": 348, "symmetry": "Ag", "area_percent_of_strongest": 1, "kinetic_energy_and_motion": "F 81%, O 19%; stretches Ga–F"}, {"frequency_cm-1": 385, "symmetry": "E2g", "area_percent_of_strongest": "<1", "kinetic_energy_and_motion": "O 47%, Ga 42%"}, {"frequency_cm-1": 480, "symmetry": "Ag", "area_percent_of_strongest": 100, "kinetic_energy_and_motion": "O 82%, F 18%; turns BO₃ groups"}, {"frequency_cm-1": 714, "symmetry": "E2g", "area_percent_of_strongest": 5, "kinetic_energy_and_motion": "O 88%; bends BO₃ groups"}, {"frequency_cm-1": 966, "symmetry": "Ag", "area_percent_of_strongest": 2, "kinetic_energy_and_motion": "O 100%; stretches B–O symmetrically"}, {"frequency_cm-1": 1282, "symmetry": "E2g", "area_percent_of_strongest": "<1", "kinetic_energy_and_motion": "B 74%, O 26%; stretches B–O antisymmetrically"}], "optical_modes_by_where_symmetry_allows_them": {"Raman": "3Ag + 2E1g + 5E2g", "infrared": "4Au + 5E1u", "neither Raman nor infrared": "4Bg + 4Bu + 3E2u"}, "mean_electronic_permittivity": 2.83}, "structure": {"cell": {"a": 4.894, "c": 9.579}, "sites": [["Ba", "2b", 0, 0, 0], ["Ga", "2c", "1/3", "2/3", 0.25], ["B", "2d", "2/3", "1/3", 0.25], ["O", "6h", 0.3753, 0.0652, 0.25], ["F", "4f", "1/3", "2/3", 0.0457]], "relaxed_in": "r²SCAN", "starting_structure": "a measured one from the Crystallography Open Database"}, "ground_state": {"method": "r²SCAN", "program": "dft", "energy_above_hull_meV_per_atom": 0, "magnetic_order": "none"}, "notes_on_the_results": {"notes": ["In the vibration at 480 cm⁻¹, with the largest move of an atom taken as 0.1 Å, the first-order changes of length include +0.02 Å for B–O (1.37 Å long), +0.07 Å for Ga–O (1.86 Å long), +0.05 Å for Ga–F (1.96 Å long) and −0.05 Å for Ba–O (2.94 Å long).", "A separate calculation of its harmonic spectrum, by frozen waves, found no imaginary mode at its own wavevectors."]}, "run_times": {"this_property": ["r²SCAN DFPT Γ-point phonons, permittivity and Born charges with their ground state (16 atoms, 75 k-points, further k-points of its own for the field's response): 20 s on 16 vCPUs (AMD EPYC).", "r²SCAN DFPT Raman tensors and χ⁽²⁾ with their ground state (16 atoms, 32 k-points, further k-points of its own for the field's response): 46 s on 16 vCPUs (AMD EPYC).", "Together these used 18 vCPU-minutes."]}}